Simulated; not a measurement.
{"formula": "Sr2IrIn", "space_group": "Amm2", "property": "plasma frequency and Fermi velocity", "method": {"name": "r²SCAN", "program": "The DFT code and BoltzTraP2 26.3.1", "known_error": "In our tests on 28 metals, its plasma frequencies missed the measured ones by 13% in the median and were mostly too high, most of all in the magnets Fe and FeSn, at 1.7 and 2.6 times the measured."}, "notes": ["BoltzTraP2 interpolated the bands from 268 irreducible k-points. The sums over the Fermi surface are at 300 K, without spin–orbit coupling. The plasma frequency is Drude's, unscreened. All electrons are taken to have one mean free path λ, which isn't calculated. Correlations that make electrons heavier are left out."], "values": {"plasma_frequency_eV": 2.99, "rms_fermi_velocity_1e5_m_per_s": 4.8, "resistivity_times_mean_free_path_1e-16_ohm_m2": 28.5, "lowest_plasma_frequency_eV": 2.06, "highest_plasma_frequency_eV": 3.64, "resistivity_times_mean_free_path_along_best_axis_1e-16_ohm_m2": 21.0, "resistivity_times_mean_free_path_along_worst_axis_1e-16_ohm_m2": 48.4}, "structure": {"cell": {"a": 4.532, "b": 4.672, "c": 11.584}, "sites": [["Sr", "2a", 0, 0, 0], ["Sr", "2b", 0.5, 0, 0.2844], ["Ir", "2a", 0, 0, 0.703], ["In", "2b", 0.5, 0, 0.5851]], "relaxed_in": "r²SCAN", "starting_structure": "a calculated one from the Alexandria database"}, "ground_state": {"method": "r²SCAN", "program": "dft", "energy_above_hull_meV_per_atom": 132, "magnetic_order": "none"}, "notes_on_the_results": {"notes": ["The plasma frequency is 3.64 eV along a, 3.05 along b and 2.06 along c, with a root mean square of 2.99. On their own k-mesh, these sums have 0.46 states per eV and atom at the Fermi level.", "The resistivity times λ is 21.0 × 10⁻¹⁶ Ω m² along a, 26.9 along b and 48.4 along c, with a harmonic mean of 28.5."]}, "run_times": {"this_property": ["r²SCAN single point with band energies, 3 runs (4 atoms, 420 k-points): from 13 s (bands at 112 k-points) to 31 s (bands at 268 k-points) on 4 vCPUs, summing to 66 s.", "BoltzTraP2, band interpolation and Boltzmann transport, 2 runs (4 atoms, 3 bands): 4 s (112 irreducible k-points) and 4 s (268 irreducible k-points) on 4 vCPUs (AMD EPYC).", "Together these used 4.9 vCPU-minutes."]}}